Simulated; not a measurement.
{"formula": "Ba4FeRuO8", "space_group": "Cmmm", "property": "dielectric response", "method": {"name": "r²SCAN+U (U = 2.5 eV on Fe) finite displacements for the vibrations and the Born charges, by forces and Berry phases, and HSE06 perturbation theory for the electronic permittivity, at 0 K, in its magnetic order and averaged over that order's domains", "program": "dft", "known_error": "In our tests of this method on magnetic insulators in which HSE06 gave a value, most of them with a U, the electronic permittivity was typically 5% from the measured one (12 crystals, whose mean errors reached 10%), and the static one typically 7% (15, many measured at room temperature, whose mean errors reached 21%), but no tested crystal had a moment on a 4d or 5d metal."}, "notes": ["Perturbation theory here doesn't take r²SCAN with spin, so the electronic permittivity is HSE06's, on the same structure.", "The indices and the reflectance, at normal incidence, hold well below the gap and above the vibrations, and the polarisability is by Clausius and Mossotti's relation. A single permittivity is a mean over directions, and the single index and the reflectance follow from the mean electronic permittivity. The principal indices are listed lowest first, and the birefringence is their spread.", "Tensors have x along a and y in the plane of a and b, and a Born tensor is that of the atom at its site's listed position, with a row for each direction of the field. An element's sites are numbered in the structure's order.", "The listed frequencies are harmonic, at Γ and transverse, with each degenerate set given once. Stability away from Γ wasn't calculated.", "The remaining notes are on the crystal's structure and ground state.", "r²SCAN+U can choose the wrong magnetic order, or give one to a crystal that really has none."], "caution": "Some of these results are doubtful; see the notes after them.", "structure": {"cell": {"a": 5.717, "b": 13.232, "c": 5.722}, "sites": [["Ba", "4i", 0, 0.3552, 0], ["Ba", "4j", 0, 0.1434, 0.5], ["Fe", "2a", 0, 0, 0], ["Ru", "2c", 0.5, 0, 0.5], ["O", "4i", 0, 0.1508, 0], ["O", "4j", 0, 0.3494, 0.5], ["O", "8o", 0.2566, 0, 0.258]], "relaxed_in": "r²SCAN+U (U = 2.5 eV on Fe)", "starting_structure": "a guess, made by putting other elements into another crystal's structure, and relaxing or resizing it with learned potentials"}, "values": {"static_permittivity": 28.6, "electronic_permittivity": 4.96, "ionic_permittivity": 23.6, "refractive_index": 2.23, "principal_refractive_indices": [2.167, 2.252, 2.264], "birefringence": 0.098, "reflectance_below_the_gap": 0.145, "electronic_polarisability_Å3_per_formula_unit": 29.4, "static_permittivity_tensor": [[34.9, 0, 0], [0, 15.7, 0], [0, 0, 35.1]], "electronic_permittivity_tensor": [[5.13, 0, 0], [0, 4.69, 0], [0, 0, 5.07]], "born_charges_e": [{"site": "Ba1", "mean": 2.72, "tensor": [[2.37, 0, 0], [0, 2.9, 0], [0, 0, 2.88]]}, {"site": "Ba2", "mean": 2.77, "tensor": [[2.96, 0, 0], [0, 2.95, 0], [0, 0, 2.39]]}, {"site": "Fe", "mean": 4.86, "tensor": [[5.4, 0, 0], [0, 3.64, 0], [0, 0, 5.54]]}, {"site": "Ru", "mean": 5.85, "tensor": [[6.43, 0, 0], [0, 4.8, 0], [0, 0, 6.31]]}, {"site": "O1", "mean": -2.8, "tensor": [[-2.51, 0, 0], [0, -3.4, 0], [0, 0, -2.49]]}, {"site": "O2", "mean": -2.52, "tensor": [[-1.85, 0, 0], [0, -3.85, 0], [0, 0, -1.86]]}, {"site": "O3", "mean": -2.76, "tensor": [[-3.44, 0, -1.51], [0, -1.4, 0], [-1.51, 0, -3.42]]}], "infrared_active_frequencies_cm-1": [95, 107, 112, 146, 146, 169, 190, 192, 214, 223, 238, 282, 285, 362, 363, 367, 421, 447, 515, 516], "permittivity_that_each_adds": [0.68, 0.01, 1.65, 1.15, 1.57, 1.74, 6.31, 5.81, 0.53, 0.53, 0.01, 0.16, 0.23, 0.27, 0.24, 1.37, 0.0, 0.53, 0.4, 0.41], "other_optical_frequencies_cm-1": [93, 96, 108, 119, 127, 153, 162, 191, 193, 252, 254, 312, 367, 367, 377, 428, 496, 515, 685], "highest_polar_longitudinal_frequency_cm-1": 640}, "ground_state": {"method": "r²SCAN+U", "program": "dft", "energy_above_hull_meV_per_atom": 0, "magnetic_order": "antiferromagnetic"}, "notes_on_the_results": {"notes": ["Of the 23.6 that the ions add to the mean permittivity, 6.31 comes from the vibration at 190 cm⁻¹ (kinetic energy 60% Fe and 33% O) and 5.81 from that at 192 cm⁻¹ (59% Fe and 31% O). The lowest vibration that adds 0.1 or more is at 95 cm⁻¹ (90% Ba), and adds 0.68. The polar vibrations' mean frequency, weighted by what each adds and taken over inverse squares, is 174 cm⁻¹.", "The lowest optical vibration's kinetic energy is 98% Ba, and the highest one's 100% O.", "Where the gap without exact exchange is narrow or closed, as it is here, HSE06's electronic permittivity can be far off.", "The structure's symmetry forbids piezoelectricity.", "For comparison, the crystal was relaxed again and calculated wholly in PBEsol, with a U of 3.5 eV on Fe and 3.5 eV on Ru. Its volume there is 2.4% smaller. Its gap on the k-mesh is then 0.91 eV. That gives a mean electronic permittivity of 6.39 and a static one of 29.3, with the lowest vibration at 91 cm⁻¹. That relaxation, and any run in PBEsol with phonons or Berry phases, count in this record's times, but not in its values.", "The remaining notes are on the crystal's structure and ground state.", "In its magnetic order, a distortion shifts atoms by up to 0.03 Å, which is averaged out in the structure that is given.", "The crystal has moments on Ru, which has no U, and in our tests on such compounds the gap in r²SCAN+U was typically a third of HSE06's.", "The ground state leaves out spin–orbit coupling, which is strong on Ru, and can change or remove the moments, and with them the order and any gap."]}, "run_times": {"this_property": ["r²SCAN+U finite-difference Γ-point phonons with their ground state (28 atoms, 60 k-points, spin-polarised): 32 min on 16 vCPUs (AMD EPYC).", "r²SCAN+U single point with Berry-phase polarisation, 53 runs (28 atoms, 140 k-points, spin-polarised): 43 s to 2.2 min each on 16 vCPUs (AMD EPYC), summing to 72 min.", "HSE06 single point (28 atoms, 18 k-points, spin-polarised): 85 s on 16 vCPUs (AMD EPYC).", "HSE06 DFPT permittivity and Born charges with their ground state (28 atoms, 18 k-points, further k-points of its own for the field's response, spin-polarised): 15 min on 32 vCPUs (AMD EPYC).", "PBEsol+U single point (28 atoms, 24 k-points, spin-polarised): 38 s on 4 vCPUs (AMD EPYC).", "PBEsol+U single point, 2 runs (28 atoms, 96 k-points, spin-polarised): 25 to 31 s each on 16 vCPUs (AMD EPYC).", "PBEsol+U relaxation (28 atoms, 50 k-points, spin-polarised, 6 steps): 29 s on 16 vCPUs (AMD EPYC).", "PBEsol+U single point with band energies, 2 runs (28 atoms, 96 k-points, spin-polarised): 46 s (bands at 45 k-points) and 87 s (bands at 121 k-points) on 16 vCPUs (AMD EPYC).", "PBEsol+U DFPT Γ-point phonons, permittivity and Born charges with their ground state (28 atoms, 60 k-points, further k-points of its own for the field's response, spin-polarised): 6.0 min on 16 vCPUs (AMD EPYC).", "Together these used 39 vCPU-hours."]}}